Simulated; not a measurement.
{"property": "capture of carriers at a defect's level", "host": "crystalline InGaZnO₄, with Ga and Zn ordered in rows", "formula": "InGaZnO4", "space_group": "P2/m", "defect": "Sn on a site of In next to a vacancy of Ga", "symbol": "Sn_In–v_Ga", "level": "(+3/+2)", "lies_on": "site 1 of In's 2 kinds (6 O at a mean 2.19 Å in the crystal)", "method": "Every value is calculated by DFT, and not measured, in our plane-wave PAW DFT code. Each is under its method's name: the screened hybrid HSE06; DD-r²SCAN, which is r²SCAN with a share of 1/ε∞ = 0.247 of unscreened exact exchange; the middle-range hybrid HISS; or plain r²SCAN, whose gap is too narrow. The cell has 168 sites, on r²SCAN's lattice, with one mean-value k-point and smooth cutoffs centred on 510 eV (HSE06 and HISS) and 540 eV (DD-r²SCAN and r²SCAN). Each charge's start came from a search of many sites, shapes and spins in r²SCAN and HSE06, on an earlier build. HSE06 relaxed those starts. To find two states that a downhill path joins, one charge's structure is then given the other charge and relaxed. Each method relaxed both states at those spins, and followed each along the line through the minima, with closed shells kept unpolarised. Lower electronic states were searched for at both minima's structures, and not at the other points. The points take a looser SCF tolerance than the default, which moved a test's energy by under 0.2 meV. Where the carrier leaves its orbital on the defect, the difference of the two curves is extended as a straight line. Levels have Kumagai and Oba's correction (Phys. Rev. B 89, 195205), and count from that method's own band edges. The ions beyond the cell are added, as a second vibration that a point charge displaces, to the relaxation energies, Huang–Rhys factors, light, barriers and cross-sections. Cross-sections follow Alkauskas, Yan and Van de Walle (Phys. Rev. B 90, 075202), on each method's anharmonic curves. All take HSE06's electron–phonon coupling with the bands within 26 meV of the edge, uncorrected for the cell's charge, and a point charge's Sommerfeld factor at HSE06's harmonic mean mass. That analysis is by our own code. There is no spin–orbit coupling, dispersion term, vibrational entropy or narrowing of the gap by vibrations.", "lab_check": {"result": "This kind missed most of the marks that were set before it was compared with measurements. Only its levels passed. The figures are HSE06's, mostly for Si, Ge and GaN, and no gate oxide or silicon nitride was checked.", "levels": "Passed in HSE06 and DD-r²SCAN, and missed in the other two. 55 of 57 were found, and missed by 0.13 eV on average (10% of the gap), and by up to 0.67. DD-r²SCAN's missed by 0.13, HISS's by 0.18 and r²SCAN's by 0.28. Differences within a host missed by 0.14 eV, which is 90% of their mean size, though those over 0.2 eV had the right sign in 93% of pairs. The only three in oxides (Ga₂O₃ and ZnO) were all about 0.4 eV too shallow (34 to 71% of their depth). HSE06's gaps of GaN and AlN are 8% too narrow, and the other hybrids' 5 to 16% too wide. Oxides' gaps may be further off.", "relaxation_energies": "Missed. 20 were too large by 0.17 eV on average (53% of the measured mean), as an offset and not a factor, and the other hybrids' were larger still. In GaN about 0.07 eV of that comes from how the measured ones are defined. Changes within a host were good to 28%, and those over 0.1 eV had the right sign in 96% of pairs. Ten phonon energies were 37% too low, largely as they leave out the ions beyond the cell.", "light": "Missed. All 16 energies were too low, by 0.45 eV on average (17%; DD-r²SCAN's missed by 12% and HISS's by 11%) and by up to 1.3 in ZnO, though changes over 0.2 eV within a host all had the right sign. Ten widths in GaN were within 11% on average, but their order was unreliable.", "cross_sections": "Missed badly. 30 of 44 got a value. The 16 that release under three times their relaxation energy were off by a median factor of 10, and by up to 10⁵. The other 14 were off by a median factor of about 6,000, and by up to 10¹⁰ or more, nearly all too low, as were all 7 at attractive centres.", "barriers": "Missed. The cross-sections' own had a value for only 11, which missed by 0.02 eV on average, or as much as their size. Of the 16 classical barriers on the curves, 8 were under 0.1 eV, and the rest were 0.12 to 2.3 eV. So a high barrier or a small cross-section here doesn't show that the real capture is slow."}, "known_error": "A random sample, of 69 levels of 25 defects, was repeated in HSE06 in a cell about twice as large, at one k-point. In gaps over 2 eV the levels moved by 0.3% of the gap on average, the relaxation energies by 1.5% of their mean and the barriers by 5% of theirs. In narrower gaps those were 1.3%, 7% and 27%, the last mostly in a few cases. Cross-sections typically moved under twofold, but at worst by over 10⁵ (in Ge). By the later, fuller set of those repeats, about one in nine distances between the minima, and one in seven Huang–Rhys factors, moved by 10% or more. Searching 26 crossings in all coordinates changed their barriers by about 20% of their mean, and lowered 5 by over 0.1 eV. In a small cell, VASP's HSE06 repeated 172 sums of the two relaxation energies to 0.3% of their mean in the wider gaps, and to 0.5% in the narrower. In one more it ended in another electronic state, and was 55% higher. A barrier that rests on an extended curve is rough. Searching 61 defects again, with three times the random moves, found a lower state at 7 of their 183 stable charges (4%).", "definitions": "Q is the mass-weighted distance along the straight line from the higher charge's minimum (x = 0) to the lower's (x = 1). A charge's relaxation energy is its energy at the other's structure above its own minimum. Its phonon energy is from the cell's curvature along Q about that minimum, and its Huang–Rhys factor counts the phonons in its relaxation. A barrier on the curves is the least classical energy at which the two states meet, with the carrier at its band's edge. Tunnelling or a crossing off the line can make a real activation energy far lower, and a repulsive centre's field adds to it. Marcus's is (released − λ)²/4λ, for the mean relaxation energy λ, where the two are within twofold. A capture is inverted if it releases more than the final charge's relaxation energy. Light's energies are vertical ones, between the level and that band's edge. They're given where they lie in the gap and both charges keep the carrier on the defect, and don't show that it glows. A width is at half height, for a Gaussian. It takes one vibration along the line for all those in the cell, and so is narrower than they would give wherever soft and stiff ones both take part. A cross-section is for direct capture by many phonons alone, into one final structure, and is the coefficient over √(3kT/m), with the density-of-states mass. It leaves out capture through excited or hydrogen-like states, other vibrations, Auger capture and light, so a real one can be far larger. The carrier is taken to be in its band, though many oxides trap holes by themselves. A host's atom between the sites, with an empty site beside it, has sometimes just swung aside by about 1 Å, with its bonds whole. A small v is a vacancy.", "notes_with_values_in_HSE06_unless_they_name_another_method": ["Some of these results are doubtful; see the notes after them."], "band_gap_eV": {"HSE06": 3.02, "DD-r²SCAN": 4.08, "HISS": 4.04, "r²SCAN": 1.79}, "level_above_valence_band_eV": {"HSE06": 0.45, "DD-r²SCAN": 1.13, "HISS": 1.03, "r²SCAN": -0.31}, "distance_between_the_minima_u½Å": {"HSE06": 3.45, "DD-r²SCAN": 3.73, "HISS": 3.86, "r²SCAN": 1.35}, "longest_move_of_an_atom_Å": {"HSE06": 0.25, "DD-r²SCAN": 0.27, "HISS": 0.28, "r²SCAN": 0.06}, "part_of_each_relaxation_energy_from_ions_beyond_the_cell_eV": 0.26, "states": [{"charge": 3, "net_spin_μB": 3, "structure_in_HSE06": "One Sn lies on a 6-fold site of In, with 6 O at 2.04 to 2.19 Å. A 5-fold site of Ga is empty, 3.75 Å from the Sn. Of the host's other atoms, these have drawn together: O–O from 2.91 to 1.30 Å.", "relaxation_energy_eV": {"HSE06": 0.86, "DD-r²SCAN": 1.07, "HISS": 1.2, "r²SCAN": 0.38}, "phonon_energy_meV": {"HSE06": 22, "DD-r²SCAN": 23, "HISS": 24, "r²SCAN": 24}, "Huang_Rhys_factor": {"HSE06": 30.0, "DD-r²SCAN": 38.0, "HISS": 43.0, "r²SCAN": 8.7}}, {"charge": 2, "net_spin_μB": 2, "structure_in_HSE06": "One Sn lies on a 6-fold site of In, with 6 O at 2.04 to 2.19 Å. A 5-fold site of Ga is empty, 3.74 Å from the Sn. Of the host's other atoms, these have drawn together: O–O from 2.91 to 1.30 Å.", "relaxation_energy_eV": {"HSE06": 1.15, "DD-r²SCAN": 1.35, "HISS": 1.44, "r²SCAN": 0.41}, "phonon_energy_meV": {"HSE06": 29, "DD-r²SCAN": 29, "HISS": 30, "r²SCAN": 27}, "Huang_Rhys_factor": {"HSE06": 35.0, "DD-r²SCAN": 41.0, "HISS": 43.0, "r²SCAN": 9.5}}], "electron_capture": {"reaction": "Sn_In–v_Ga(+3) + e⁻ → Sn_In–v_Ga(+2)", "centre": "attractive", "energy_released_eV": {"HSE06": 2.57, "DD-r²SCAN": 2.95, "HISS": 3.01, "r²SCAN": 2.1}, "barrier_rests_on_an_extended_curve_in": "HSE06, DD-r²SCAN, HISS and r²SCAN", "Marcus's_barrier_eV": {"HSE06": 0.61, "DD-r²SCAN": 0.63, "HISS": 0.54, "r²SCAN": 1.82}, "emitted_light_eV": {"HSE06": 1.42, "DD-r²SCAN": 1.61, "HISS": 1.57, "r²SCAN": 1.69}, "its_width_at_0_K_eV": {"DD-r²SCAN": 0.49, "HISS": 0.5, "r²SCAN": 0.36}, "absorbed_light_that_frees_the_carrier_eV": {"DD-r²SCAN": 4.03}, "doubts_on_the_cross_section": "With the coupling at Sn_In–v_Ga(+3) instead, HSE06 gives 2.4e-20 cm², though that coupling may be another orbital's. An attractive centre often captures much faster through its hydrogen-like states.", "direct_multiphonon_cross_section_at_300_K_cm²": {"HSE06": 5.6e-19, "DD-r²SCAN": 3e-20, "HISS": 4.1e-20, "r²SCAN": "under 1e-24"}, "its_range_among_the_hybrids_in_decades": 1.3, "in_HSE06": {"coupling_eV_per_u½Å": 0.0088, "coupling_taken_at": "Sn_In–v_Ga(+2)", "Sommerfeld_factor_at_300_K": 21.0, "coefficient_at_300_K_cm³_per_s": 1.3e-11, "cross_section_cm²": {"150 K": 3.6e-20, "450 K": 4.6e-18}, "its_activation_energy_near_300_K_eV": 0.13}}, "hole_capture": {"reaction": "Sn_In–v_Ga(+2) + h⁺ → Sn_In–v_Ga(+3)", "centre": "repulsive", "energy_released_eV": {"HSE06": 0.45, "DD-r²SCAN": 1.13, "HISS": 1.03, "r²SCAN": -0.31}, "barrier_rests_on_an_extended_curve_in": "DD-r²SCAN", "barrier_on_the_curves_eV": {"HSE06": 0.07, "DD-r²SCAN": 0.0, "HISS": 0.01}, "Marcus's_barrier_eV": {"HSE06": 0.08, "DD-r²SCAN": 0.0, "HISS": 0.02, "r²SCAN": 0.31}, "emitted_light_eV": {"DD-r²SCAN": 0.05}, "absorbed_light_that_frees_the_carrier_eV": {"HSE06": 1.6, "DD-r²SCAN": 2.48, "HISS": 2.47, "r²SCAN": 0.1}, "doubts_on_the_cross_section": "A point charge overstates the repulsion of so heavy or weakly screened a carrier.", "direct_multiphonon_cross_section_at_300_K_cm²": {"HSE06": 1.5e-22, "r²SCAN": "under 1e-24"}, "in_HSE06": {"coupling_eV_per_u½Å": 0.023, "coupling_taken_at": "Sn_In–v_Ga(+2)", "Sommerfeld_factor_at_300_K": 1.3e-06, "coefficient_at_300_K_cm³_per_s": 1.3e-15, "cross_section_cm²": {"150 K": "under 1e-24", "450 K": 1.9e-21}, "its_activation_energy_near_300_K_eV": 0.17}}, "agreement_between_methods": {"the_level_lies": {"in the gap's lower half": "HSE06, DD-r²SCAN and HISS", "outside the gap": "r²SCAN"}, "the_lower_barrier_on_the_curves_is": {"the hole's": "HSE06, DD-r²SCAN, HISS and r²SCAN"}, "the_electron's_capture_is": {"inverted": "HSE06, DD-r²SCAN, HISS and r²SCAN"}, "the_hole's_capture_is": {"not inverted": "HSE06, HISS and r²SCAN", "inverted": "DD-r²SCAN"}, "range_of_λ_among_the_hybrids_as_percent_of_its_mean": 27}, "atoms_in_HSE06": {"orbital_that_takes_the_carrier": "By Löwdin's projections at x = 0.5 and one k-point, which can make like atoms differ, it has 66% on O8 (mostly p) and 8% on O11 (mostly p), and 3% on the half of the atoms that is furthest from the defect.", "bonds_and_near_distances_that_change_most_Å_from_+3_to_+2": ["Zn1–O8 2.422 → 2.043", "Zn1–O13 1.982 → 2.156", "O8–O2 2.987 → 3.100", "Ga1–O11 2.161 → 2.265", "Zn2–O8 1.973 → 1.882", "O8–Ga1 1.873 → 1.790", "Zn1–O12 1.994 → 2.052", "O10–O2 3.830 → 3.882", "O1–O8 3.024 → 3.068"], "shortest_distances_between_a_vacancy's_neighbours_Å": ["O–O 1.30 → 1.30 (2.91 in the perfect crystal)", "O–O 2.95 → 2.99 (2.61 in the perfect crystal)", "O–O 2.98 → 2.96 (2.85 in the perfect crystal)", "O–O 3.03 → 3.04 (3.22 in the perfect crystal)", "O–O 2.99 → 3.10 (2.85 in the perfect crystal)", "O–O 3.02 → 3.07 (3.22 in the perfect crystal)"], "columns": "atom | place at x = 0, in Å from the defect's middle | move to x = 1, in Å | moments at x = 0 and 1, in μB | Bader charges likewise", "nearest_atoms": ["Sn1 | 0.90 0.52 1.56 | 0.00 -0.01 -0.01 | 0.01 0.01 | 2.55 2.55", "O1 | 0.26 0.14 -1.27 | 0.00 0.00 -0.01 | 0.47 0.47 | -0.35 -0.35", "O2 | -0.31 -0.16 -0.14 | -0.02 0.03 -0.01 | 0.46 0.45 | -0.41 -0.42", "O3 | 2.40 1.40 2.62 | 0.00 -0.01 -0.01 | 0.00 0.00 | -1.32 -1.33", "O4 | -0.82 1.26 2.39 | 0.00 0.00 -0.01 | 0.00 0.00 | -1.29 -1.30", "O5 | 0.68 -1.33 2.40 | -0.01 -0.01 -0.01 | 0.00 0.00 | -1.29 -1.30", "O6 | 2.42 -0.43 0.53 | 0.00 -0.01 -0.01 | 0.00 0.00 | -1.30 -1.30", "O7 | 0.85 2.31 0.51 | 0.01 -0.01 -0.02 | 0.00 0.01 | -1.30 -1.30", "O8 | -0.86 -2.63 -1.73 | -0.03 -0.02 -0.13 | 0.79 0.00 | -0.78 -1.30", "O9 | -2.70 0.59 -1.75 | -0.01 0.00 -0.01 | 0.78 0.78 | -0.79 -0.79", "O10 | -0.88 -0.50 -3.92 | 0.00 0.04 -0.07 | 0.02 0.01 | -1.29 -1.30", "Zn1 | -0.96 -2.41 -4.14 | 0.02 -0.01 0.25 | 0.02 0.00 | 1.37 1.38", "Ga1 | 0.81 -3.46 -1.49 | -0.10 0.04 -0.04 | 0.01 0.00 | 2.00 1.98", "Zn2 | -2.63 -3.46 -1.48 | 0.07 0.04 0.01 | 0.02 0.00 | 1.37 1.35", "O11 | 0.71 -3.34 -3.65 | 0.10 -0.04 -0.15 | 0.07 0.00 | -1.30 -1.34", "O12 | -2.64 -3.44 -3.85 | -0.06 -0.03 -0.09 | 0.01 0.00 | -1.33 -1.34", "O13 | -0.97 -2.47 -6.12 | 0.00 0.00 0.07 | 0.00 0.00 | -1.30 -1.29"]}, "curves_in_HSE06": {"columns": "x | Q in u½Å | the cell's energy in eV above its own minimum, of Sn_In–v_Ga(+3) | of Sn_In–v_Ga(+2). Brackets mark a point that the curve leaves out, as one charge's electrons are changing their state there or before it, and a dash one that wasn't obtained.", "points": ["-1.75 | -6.05 | 2.622 | –", "-1.32 | -4.55 | 1.417 | –", "-0.89 | -3.07 | 0.616 | –", "-0.45 | -1.56 | 0.154 | (1.140)", "0.00 | 0.00 | 0.000 | (0.889)", "0.25 | 0.86 | 0.043 | 0.550", "0.50 | 1.73 | 0.167 | 0.258", "0.75 | 2.59 | 0.358 | 0.068", "1.00 | 3.45 | 0.598 | 0.000", "1.36 | 4.71 | (1.036) | 0.172", "1.67 | 5.75 | (1.598) | 0.641", "1.95 | 6.72 | – | 1.451", "2.20 | 7.62 | – | 2.665"]}, "host_crystal": {"primitive_cell_Å": ["6.6346 0.0248 0.0275", "-1.6479 2.8543 0.0000", "1.6985 0.9806 8.6074"], "supercell_matrix": [[-2, -3, 1], [0, 3, -1], [-1, -3, -1]], "nearest_image_Å": 13.2, "means_over_directions_in_r²SCAN": {"optical_permittivity": 4.05, "static_permittivity": 11.9, "mean_longitudinal_optical_phonon_meV": 70}, "masses_of_one_band_and_valley_in_HSE06": {"electron": {"density_of_states": 0.25, "harmonic_mean": 0.25}, "hole": {"density_of_states": 2.1, "harmonic_mean": 1.7}}}, "notes_on_the_results": {"notes_with_values_in_HSE06_unless_they_name_another_method": ["The search for starts, in HSE06 or r²SCAN, met a state well under its own lowest Sn_In–v_Ga(+3), at this charge or another, in which the host had rearranged further or another defect had formed. That state wasn't taken as a start.", "In the search for starts Sn_In–v_Ga(+3) had another spin within 0.1 eV, so its spin is undecided.", "This Sn_In–v_Ga(+2) lies 0.48 eV above the lowest that was found at that charge, which is no longer the defect as it's named. The level between the two charges' lowest states is at -0.03 eV from the valence band's edge.", "Sn_In–v_Ga(+2) is never the lowest charge among the forms that keep its name (a negative U), by at least 0.00 eV: +3 and +1 are equal at 0.45 eV from the valence band's edge.", "The search for starts, in HSE06 or r²SCAN, met a state well under its own lowest Sn_In–v_Ga(+2), at this charge or another, in which the host had rearranged further or another defect had formed. That state wasn't taken as a start.", "In HSE06 the carrier changes its orbital on the defect between the minima. The curves keep to one orbital, so barriers beyond that change are less sure.", "In r²SCAN the level lies outside the gap, so one of the two charges would give up its carrier to a band."]}, "run_times": ["HSE06 relaxation and search for lower electronic states in our DFT code, 3 runs (167 atoms): 47 to 63 s each on one H100.", "HSE06 in our DFT code: both charges' relaxations, the points of both curves, and the searches for lower electronic states (167 atoms): 331 s on one H100.", "HSE06 relaxation of the perfect supercell, and band edges in the primitive cell, in our DFT code (168 atoms): 20 s on one H200.", "HSE06 electron–phonon couplings with the band edges in our DFT code (167 atoms): 264 s on one H100.", "DD-r²SCAN in our DFT code: both charges' relaxations, the points of both curves, and the searches for lower electronic states (167 atoms): 481 s on one H100.", "DD-r²SCAN relaxation of the perfect supercell, and band edges in the primitive cell, in our DFT code (168 atoms): 27 s on one H200.", "HISS in our DFT code: both charges' relaxations, the points of both curves, and the searches for lower electronic states (167 atoms): 510 s on one H100.", "HISS relaxation of the perfect supercell, and band edges in the primitive cell, in our DFT code (168 atoms): 41 s on one H200.", "r²SCAN in our DFT code: both charges' relaxations, the points of both curves, and the searches for lower electronic states (167 atoms): 1,704 s on 32 vCPUs (AMD EPYC 9755).", "r²SCAN relaxation of the perfect supercell, and band edges in the primitive cell, in our DFT code (168 atoms): 18 s on 32 vCPUs (AMD EPYC)."]}